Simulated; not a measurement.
{"formula": "Rb4Mg3Cl10", "space_group": "I4/mmm", "property": "refractive index and optical absorption", "method": {"name": "r²SCAN+rVV10 by independent particles, moved to HSE06's gap, without excitons, local fields, phonons or spin–orbit coupling", "program": "dft", "known_error": "In our tests on 54 crystals with direct gaps over 1.2 eV, it missed the refractive index measured below the gap by 3% on average, while Abbe numbers were about a quarter too high, and absorption near the edge was often only half the measured."}, "notes": ["The onsets rest on HSE06's gap, which is too narrow in such halides, and leave out excitons, which lower a real edge and so take back part of that error. In our tests on five, that gap lay from 1.5 eV under the measured edge of absorption to 0.3 above it.", "The remaining notes are on the crystal's structure and ground state.", "The gap of a halide in r²SCAN+rVV10 is typically 25 to 35% too narrow, by our tests."], "structure": {"cell": {"a": 4.967, "c": 35.889}, "sites": [["Rb", "4e", 0, 0, 0.2989], ["Rb", "4e", 0, 0, 0.4317], ["Mg", "2a", 0, 0, 0], ["Mg", "4e", 0, 0, 0.1399], ["Cl", "4c", 0, 0.5, 0], ["Cl", "4e", 0, 0, 0.0694], ["Cl", "4e", 0, 0, 0.2086], ["Cl", "8g", 0, 0.5, 0.1374]], "relaxed_in": "r²SCAN+rVV10", "starting_structure": "a calculated one from the Alexandria database"}, "values": {"refractive_index_at_long_wavelengths": 1.66, "electronic_permittivity": 2.76, "refractive_index_at_589_nm": 1.68, "birefringence_at_long_wavelengths": 0.001, "birefringence_at_589_nm": 0.001, "abbe_number": 51, "onset_of_direct_absorption_at_1_per_μm_eV": 6.4, "onset_above_band_gap_eV": 0.4, "onset_of_direct_absorption_at_10_per_μm_eV": 7.49, "direct_absorption_at_589_nm_per_μm": 0, "efficiency_of_an_ideal_solar_cell_0.5_μm_thick_by_direct_absorption_percent": 0.0}, "ground_state": {"method": "r²SCAN+rVV10", "program": "dft", "energy_above_hull_meV_per_atom": 0, "magnetic_order": "none"}, "notes_on_the_results": {"notes": ["Every transition is moved up by 0.60 eV, which makes the least direct gap 6.38 eV, as in HSE06. The band gap in HSE06 is 6.00 eV, and without phonons nothing is absorbed between the two.", "The transition across r²SCAN+rVV10's least direct gap, at Γ, is allowed: its Kane energy 2|p|²/m is 6.85 eV, as a mean over polarisations (6.6 across c and 7.4 along c). That is summed over the 3 transitions within about 0.03 eV of the lowest.", "The polarisations' onsets lie close together: their spread, from where one reaches 1 per μm to where all do, is 0.01 eV.", "Up to 13 eV, the mean ε₂, smoothed by 0.1 eV, has a peak of 5.6 at 9.9 eV."]}, "run_times": {"this_property": ["HSE06 single point with band energies (17 atoms, 25 k-points, bands at 4 k-points): 15 s on 16 vCPUs (AMD EPYC).", "r²SCAN+rVV10 single point with independent-particle optics (17 atoms, 49 k-points, 155 bands, k·p interpolation between the k-points): 47 s on 4 vCPUs (AMD EPYC).", "r²SCAN+rVV10 single point with independent-particle optics (17 atoms, 49 k-points, 1 k-point for the optics, 51 empty bands): 27 s on 4 vCPUs (AMD EPYC).", "Together these used 8.9 vCPU-minutes."]}}